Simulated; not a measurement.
{"formula": "Sc2Mo4In3C3", "space_group": "C2/c", "property": "orbital make-up of the electronic states", "method": {"name": "r²SCAN, with Löwdin's projections of the states", "program": "our DFT code", "known_error": "In our tests on 61 crystals, our DFT code and VASP agreed within 0.05 eV on a centre and 1 point on a share nine times in ten, but another choice of orbitals often changes a share by 10 to 60% of itself, and typically moves a centre by 0.1 eV, or by 0.3 for an early metal's d and 0.7 for a metal's p."}, "notes": ["Our DFT code projects the states on free atoms' orbitals, made orthogonal by Löwdin's method, and our own script averages over energy, so counts and shares are approximate.", "A shell's centre is the mean energy of the middle 80% of its filled states, over all its element's atoms, and its marks are the means around their 10% and 90% points. Its count includes its share of the bonds, so a formally empty shell has one too.", "Energies are from the Fermi level, and states are counted down to −17 eV. A shell may have gaps between its marks, so its centre is a mean and needn't be a level. Weight in a distant band can pull a mark far out, and the centre too.", "Densities of states are of both spins, and are converged to about 5%, except beside narrow peaks and in dips. Those at the Fermi level are averaged over about 0.1 eV, so beside a steep edge they take in its tail.", "The rest of the states lies in shells that aren't named, such as most elements' outer s, or in no orbital, as between the atoms. Most metals' empty p shells aren't projected on, so their neighbours' counts and shares take in part of that weight.", "The d shell of Sc is wide enough to take in part of the neighbours' states, so its weight in the filled states and at the Fermi level can be too high.", "These states are calculated without spin–orbit coupling, which would split In 5p."], "values": {"filled_shells": {"Sc 3d": {"electrons_per_atom": 1.9, "centre_eV": -2.53, "lower_mark_eV": null, "upper_mark_eV": -0.4}, "Mo 4d": {"electrons_per_atom": 5.1, "centre_eV": -3.12, "lower_mark_eV": -7.2, "upper_mark_eV": -0.5}, "In 5s": {"electrons_per_atom": 1.1, "centre_eV": -5.96, "lower_mark_eV": -8.8, "upper_mark_eV": -2.4}, "In 5p": {"electrons_per_atom": 2.2, "centre_eV": -3.22, "lower_mark_eV": null, "upper_mark_eV": -1.0}, "C 2p": {"electrons_per_atom": 3.2, "centre_eV": -4.63, "lower_mark_eV": -5.9, "upper_mark_eV": -2.7}}, "states_at_the_fermi_level_per_eV_per_atom": 0.51, "mean_states_per_eV_per_atom_in_ranges_from_the_fermi_level": {"−1.5 to 0 eV": 0.45, "−0.3 to 0 eV": 0.54, "0 to 0.3 eV": 0.53, "0 to 1.5 eV": 0.49}, "shares_at_the_fermi_level_percent": {"Mo 4d": 67, "Sc 3d": 13, "In 5p": 9, "C 2p": 5, "In 5s": 2, "the rest": 3}, "states_at_the_fermi_level_per_eV_per_atom_of_its_element": {"Sc 3d": 0.41, "Mo 4d": 1.02, "In 5s": 0.035, "In 5p": 0.18, "C 2p": 0.1}}, "structure": {"cell": {"a": 9.556, "b": 5.557, "c": 14.4, "beta": 103.18}, "sites": [["Sc", "8f", 0.0463, 0.08, 0.9046], ["Mo", "8f", 0.1089, 0.4089, 0.0737], ["Mo", "8f", 0.2287, 0.4217, 0.4265], ["In", "4e", 0, 0.5367, 0.25], ["In", "8f", 0.1914, 0.107, 0.2524], ["C", "4c", 0.25, 0.25, 0], ["C", "8f", 0.0849, 0.2545, 0.4998]], "relaxed_in": "r²SCAN", "starting_structure": "a calculated one from the Open Quantum Materials Database"}, "ground_state": {"method": "r²SCAN", "program": "our DFT code", "energy_above_hull_meV_per_atom": 1, "magnetic_order": "none"}, "notes_on_the_results": {"notes": ["Part of Sc 3d lies far down, among the s bands, which pull its lower mark down to −7.5 eV, so that isn't given as a value.", "Part of In 5p lies far down, among the s bands, which pull its lower mark down to −7.4 eV, so that isn't given as a value.", "Within 1.5 eV of the Fermi level the density of states, per eV and atom and averaged over about 0.1 eV, is highest (0.62) at −0.50 eV. Within 1.5 eV of the Fermi level it is lowest (0.28) at −0.85 eV."]}, "run_times": {"this_property": ["Our DFT code, r²SCAN single point with density of states (24 atoms, 8×8×8 k-mesh, 14×14×14 k-mesh for the density of states): 9.5 min on 16 vCPUs (Intel Xeon)."]}}